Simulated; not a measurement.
{"formula": "NbN", "space_group": "Fm-3m", "property": "phonon spectrum", "method": {"name": "harmonic phonons by finite displacements in r²SCAN", "program": "Our DFT code for the forces and phonopy 4.13 for the interpolation, with our own scripts for the force constants and sums", "known_error": "In our tests of r²SCAN, 11 of 136 crystals with a measured structure had an imaginary mode, and in 7 crystals whose lowest mode was at 20i to 73i cm⁻¹, VASP's lay within 9 cm⁻¹ of it."}, "notes": ["The force constants are from frozen waves at 8 distinct wavevectors, on a superlattice that is at least 12 Å across.", "The electrons are smeared by 0.15 eV, which weakens any anomaly that comes from the Fermi surface.", "The zone's boundary is listed only where a wave doubles the cell.", "In a metal an imaginary mode can depend on the functional: in our test on a compound without moments, one of about 70i cm⁻¹ in r²SCAN was a real 75 in PBEsol.", "The k-points can move a metal's low modes far: in our tests a denser mesh raised one by half in one metal, and made a large imaginary one real in another.", "The dispersion's lines are in the reciprocal axes of the conventional cell, and run from Γ up to the wave that doubles the primitive cell. A point with * is interpolated, which is least sure for the lowest branches, and can make a real mode imaginary.", "A negative frequency is an imaginary one.", "The remaining notes are on the crystal's structure and ground state.", "A real form can lie above another if it is made at high pressure or temperature. DFT can also misrank two forms, as r²SCAN puts rutile above anatase, and hcp Co above bcc."], "caution": "Some of these results are doubtful; see the notes after them.", "values": {"has_imaginary_modes": true, "most_imaginary_frequency_cm-1": -329, "most_imaginary_at": "X", "highest_frequency_cm-1": 574, "optical_frequencies_at_gamma_cm-1": [384, 384, 384], "frequencies_at_zone_boundary_cm-1": {"X": [-329, -107, -107, 448, 448, 452], "L": [112, 112, 148, 482, 541, 541]}, "dispersion_cm-1": {"(ζ, 0, 0)": {"ζ = 0": [0, 0, 0, 384, 384, 384], "ζ = 1/4*": [100, 100, 131, 399, 399, 495], "ζ = 1/2": [86, 86, 177, 413, 413, 573], "ζ = 3/4*": [-199, -99, -99, 434, 434, 509], "ζ = 1": [-329, -107, -107, 448, 448, 452]}, "(ζ, ζ, 0)": {"ζ = 0": [0, 0, 0, 384, 384, 384], "ζ = 1/4*": [114, 126, 164, 410, 497, 500], "ζ = 1/2": [47, 141, 158, 415, 530, 565], "ζ = 3/4*": [-229, -111, -81, 431, 509, 510], "ζ = 1": [-329, -107, -107, 448, 448, 452]}, "(ζ, ζ, ζ)": {"ζ = 0": [0, 0, 0, 384, 384, 384], "ζ = 1/8*": [82, 82, 127, 425, 425, 434], "ζ = 1/4": [116, 116, 181, 497, 497, 501], "ζ = 3/8*": [115, 115, 165, 503, 535, 535], "ζ = 1/2": [112, 112, 148, 482, 541, 541]}}, "density_of_states": {"bin_width_cm-1": 40, "percent_of_modes": [1, 4, 12, 10, 4, 0, 0, 0, 0, 0, 9, 13, 11, 14, 3], "percent_imaginary": 19.2}, "mean_frequency_cm-1": null, "zero_point_energy_meV_per_atom": null, "vibrational_entropy_J_per_K_mol_atoms": null, "isochoric_heat_capacity_J_per_K_mol_atoms": null}, "structure": {"cell": {"a": 4.411}, "sites": [["Nb", "4a", 0, 0, 0], ["N", "4b", 0.5, 0.5, 0.5]], "relaxed_in": "r²SCAN", "starting_structure": "a measured one from the Crystallography Open Database"}, "ground_state": {"method": "r²SCAN", "program": "our DFT code", "energy_above_hull_meV_per_atom": 231, "magnetic_order": "none"}, "notes_on_the_results": {"notes": ["There are imaginary modes at 3 of the 8 wavevectors that were calculated. The lowest calculated mode is 329i cm⁻¹ at X. It has 72% of its kinetic energy on Nb and 28% on N, and moves the atoms mostly along the wavevector. N moves furthest. So the crystal, as calculated, would distort at 0 K.", "The sums over the modes don't count as values, since they need every mode to be real. With every imaginary mode, which is 19.2% of all, taken as a real one of the same size, the sums over the zone give a mean frequency of 306 cm⁻¹, a zero-point energy of 56.9 meV per atom, and at 298 K an entropy of 25.1 and a heat capacity of 20.0 J/(K·mol of atoms). The lowest gap in the spectrum runs from 182 to 384 cm⁻¹.", "The remaining notes are on the crystal's structure and ground state.", "The crystal lies 231 meV per atom above another structure of this formula, one built by analogy with a form of TaN, in space group P-62m.", "Another structure of this formula, one from the Materials Project in space group P-6m2, lies 225 meV per atom below the crystal."]}, "run_times": {"this_property": ["Our DFT code, r²SCAN single point (2 atoms, 24×24×24 k-mesh): 6 s on 4 vCPUs (Intel Xeon).", "Our DFT code, r²SCAN single point, 11 runs: from 32 s (2 atoms, 24×24×24 k-mesh) to 86 s (8 atoms, 3,456 k-points) on 16 vCPUs (AMD EPYC), summing to 11 min.", "phonopy, phonon spectrum and thermal properties from given force constants (2 atoms): 2 s on 4 vCPUs (AMD EPYC).", "phonopy, phonon density of states from given force constants (2 atoms): 2 s on 4 vCPUs (AMD EPYC).", "phonopy, phonon dispersion from given force constants (2 atoms): 3 s on 4 vCPUs (AMD EPYC).", "Together these used 3.0 vCPU-hours."]}}